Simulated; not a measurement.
{"formula": "WO3", "space_group": "Cmcm", "property": "band gap", "method": {"name": "HSE06, without phonons or spin–orbit coupling, but for the values that name the coupling", "program": "dft", "known_error": "In our tests on 25 oxides of early transition metals to which it gave 2 to 4 eV, HSE06 missed the measured gap, mostly an edge of absorption, by 0.4 eV on average, and was usually too wide."}, "notes": ["The change that spin–orbit coupling makes to the gap is from HSE06 made self-consistent with it.", "Coordinates of k are in the reciprocal axes of the conventional cell."], "structure": {"cell": {"a": 5.469, "b": 5.505, "c": 7.431}, "sites": [["W", "4c", 0, 0.0637, 0.25], ["O", "4a", 0, 0, 0], ["O", "8g", 0.2526, 0.7699, 0.25]], "relaxed_in": "r²SCAN", "starting_structure": "a calculated one from the Materials Project"}, "values": {"band_gap_eV": 2.79, "gap_type": "indirect", "valence_top_at": "zone-boundary point k = (0, 1, 0)", "conduction_bottom_at": "Γ", "least_direct_gap_eV": 2.87, "least_direct_gap_at": "zone-boundary point k = (0.5, 0.5, 0)", "band_gap_with_spin_orbit_eV": 2.65, "least_direct_gap_with_spin_orbit_eV": 2.85}, "measured": ["Measured on WO3 (monoclinic): band gap 2.6 eV (approximate value).", "Measured on WO3 (P21/c): band gap 2.7 eV (n-type).", "Measured on WO3 (P21/c): band gap 2.7 eV (indirect).", "Measured on WO3 (P21/c): smallest direct gap 3.5 eV (direct optical gap, photoelectrochemical)."], "ground_state": {"method": "r²SCAN", "program": "dft", "energy_above_hull_meV_per_atom": 0, "band_gap_eV": 1.9, "band_gap_with_spin_orbit_eV": 1.76, "magnetic_order": "none"}, "run_times": {"this_property": ["HSE06 single point with band energies, 2 runs (8 atoms): 8 s (72 k-points, bands at 1 k-point) and 8 s (45 k-points, bands at 2 k-points) on 16 vCPUs (AMD EPYC).", "HSE06+SOC single point with band energies (8 atoms, 45 k-points, bands at 2 k-points): 37 s on 16 vCPUs (AMD EPYC).", "Together these used 14 vCPU-minutes."]}}